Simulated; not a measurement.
{"formula": "Nb2Fe3Co", "space_group": "R-3m", "property": "relaxed structure and formation energy", "method": {"name": "r²SCAN", "program": "dft", "known_error": "On magnetic metals in our tests, it missed measured formation enthalpies by 0.08 eV per atom and volumes by 2% on average. Its competing phases and elements may have used any of our builds. Put on one zero, their energies agreed within 0.13 meV per atom in nine of ten, but about one magnetic run in fifty ended in another state."}, "notes": ["A learned potential took the relaxation's first steps, and DFT finished it. No distortion of lower symmetry was looked for, except any that an order of spins or orbitals brings, so the crystal may be unstable against one.", "The hull is built from a list of measured and predicted phases of these elements, in the same method. Most of those were relaxed by a learned potential and then loosely by DFT, which in a few left the potential's cell as it was.", "In our tests the cohesive energies of 22 transition metals missed by 0.4 eV per atom on average, and a compound carries its elements' errors in proportion.", "The states at the Fermi level are averaged over about 0.1 eV.", "The formation energy is relative to bcc Nb, ferromagnetic bcc Fe and ferromagnetic fcc Co (lower in r²SCAN than its usual form).", "r²SCAN puts the magnetic metals Cr, Fe and Co too low in energy beside many of their compounds, so one that has been made can seem unstable, most of all where that element is among its competing phases. In our tests, the formation energies of CoSb, Co₂P, Zr₂Co, HfCo₂, FeGe, FeSi and Cr₃Si lay about 0.1 to 0.2 eV per atom above measured ones, but those of Pt's alloys with Cr or Fe (CrPt₃, FePt, FePt₃ and Fe₃Pt) lay about as far below.", "r²SCAN can give a metal moments that are too large, or that the real one lacks, and can choose the wrong order."], "structure": {"cell": {"a": 4.89, "c": 11.837}, "sites": [["Nb", "6c", 0, 0, 0.3747], ["Fe", "9d", 0.5, 0, 0.5], ["Co", "3a", 0, 0, 0]], "relaxed_in": "r²SCAN", "before_relaxation": {"source": "a calculated one from the Alexandria database", "space_group": "R-3m", "cell": {"a": 4.762, "c": 11.946}, "sites": [["Nb", "6c", 0, 0, 0.3767], ["Fe", "9d", 0.5, 0, 0.5], ["Co", "3a", 0, 0, 0]]}}, "values": {"formation_energy_eV_per_atom": -0.037, "energy_above_hull_meV_per_atom": 59, "cohesive_energy_eV_per_atom": 5.3, "band_gap_eV": 0.0, "states_at_fermi_level_per_eV_per_atom": 0.84, "unenhanced_sommerfeld_coefficient_mJ_per_K2_per_mol_of_atoms": 1.98, "density_g_per_cm3": 8.38, "volume_Å3_per_atom": 13.62, "magnetic_order": "ferromagnetic", "kind_of_order_is_decided_in_this_method": true, "net_moment_μB_per_formula_unit": 9.36, "dimensions_of_bonding": 3, "is_polar": false, "nearest_neighbours_Å": {"Fe–Co": 2.43, "Nb–Fe": 2.84}, "neighbours": {"Nb": "9 Fe (3 at 2.84 and 6 at 2.86 Å), 3 Co at 2.87 Å and 4 Nb (1 at 2.97 and 3 at 2.99 Å)", "Fe": "2 Co at 2.43 Å, 4 Fe at 2.45 Å and 6 Nb (2 at 2.84 and 4 at 2.86 Å) [icosahedron]", "Co": "6 Fe at 2.43 Å and 6 Nb at 2.87 Å [icosahedron]"}, "lowest_mixture_of_other_formulas": [{"formula": "Nb6Fe7", "space_group": "R-3m", "share_of_atoms": 0.531, "formation_energy_eV_per_atom": -0.033, "structure_is_from": "the Materials Project"}, {"formula": "Fe9Co7", "space_group": "Pm-3m", "share_of_atoms": 0.381, "formation_energy_eV_per_atom": -0.205, "structure_is_from": "the Materials Project"}, {"formula": "Nb", "share_of_atoms": 0.088}], "energy_above_that_mixture_meV_per_atom": 59}, "notes_on_the_results": {"notes": ["Another structure of this formula, one from Alexandria in space group P6_3/mmc, lies 7 meV per atom below the crystal. That structure has a formation energy of −0.044 eV per atom and 13.6 Å³ per atom, and is listed with 12 atoms in its primitive cell. On its own mesh of k-points, that structure's gap is zero in r²SCAN."]}, "run_times": {"relaxation_and_ground_state": ["The learned potential PET-OMat, first guess at the structure, which DFT may not use (6 atoms): 7 s on 4 vCPUs (AMD EPYC).", "r²SCAN single point, 11 runs: from 8 s (6 atoms, 432 k-points, light settings) to 39 s (12 atoms, 242 k-points, spin-polarised, light settings) on 4 vCPUs (Intel Xeon), summing to 3.9 min.", "r²SCAN single point, 6 runs (12 atoms, spin-polarised): from 11 s (242 k-points, light settings) to 51 s (216 k-points, light settings) on 16 vCPUs, summing to 2.9 min.", "r²SCAN relaxation, 4 runs (spin-polarised): from 13 s (6 atoms, 8×8×8 k-mesh, 6 steps) to 1.9 min (12 atoms, 240 k-points, 8 steps) on 16 vCPUs (Intel Xeon), summing to 3.7 min.", "r²SCAN single point with band energies (6 atoms, 10×10×10 k-mesh, bands at 288 k-points, spin-polarised): 10 s on 16 vCPUs (AMD EPYC).", "Together these used 2.1 vCPU-hours."]}}